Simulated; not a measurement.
{"formula": "YVO3", "space_group": "Imma", "property": "magnetic ground state among collinear orders", "method": {"name": "r²SCAN+U (U = 1 eV on V)", "program": "dft", "known_error": "On oxides and halides with a U in our tests, it told rightly whether a magnet has a net moment or is an antiferromagnet in 158 of 184, missed measured ordered moments by 0.3 μB on average, and gave an order to 10 of 11 that really have none. Its competing phases and elements may have used one too. Put on one zero, their energies agreed within 0.13 meV per atom in nine of ten, but about one magnetic run in fifty ended in another state."}, "notes": ["The moments are spins alone, and a site's is that within a sphere whose radius is about 0.4 of its atom's shortest bond.", "In our tests on oxides, the gap in r²SCAN with a U missed measured ones by 0.5 eV on average, and was about as often too wide as too narrow."], "caution": "Some of these results are doubtful; see the notes after them.", "structure": {"cell": {"a": 5.343, "b": 7.89, "c": 5.389}, "sites": [["Y", "4e", 0, 0.25, 0.4794], ["V", "4a", 0, 0, 0], ["O", "4e", 0, 0.25, 0.8857], ["O", "8g", 0.25, 0.0664, 0.25]], "relaxed_in": "r²SCAN+U (U = 1 eV on V)", "starting_structure": "a calculated one from the Alexandria database"}, "values": {"magnetic_order": "antiferromagnetic", "kind_of_order_is_decided_in_this_method": true, "net_moment_μB_per_formula_unit": 0.0, "site_moments_μB": {"V": [1.5, -1.5]}, "list_of_orders": [{"order": "the ground state's order (spins opposed in none of the V–V pairs at 3.79 Å and all at 3.96 Å)", "energy_meV_per_magnetic_atom": -15.2}, {"order": "parallel spins", "energy_meV_per_magnetic_atom": 0}, {"order": "spins opposed in half of the V–V pairs at 3.79 Å and all at 3.96 Å", "energy_meV_per_magnetic_atom": 6.2}, {"order": "spins opposed in half of the V–V pairs at 3.79 Å and half at 3.96 Å", "energy_meV_per_magnetic_atom": 12.6}, {"order": "spins opposed in all of the V–V pairs at 3.79 Å and all at 3.96 Å", "energy_meV_per_magnetic_atom": 29}]}, "ground_state": {"method": "r²SCAN+U", "program": "dft", "energy_above_hull_meV_per_atom": 60}, "notes_on_the_results": {"notes": ["By their coarse meshes of k-points, the list's energies can be several meV off.", "The crystal lies 60 meV per atom above another structure of this formula, a measured one (COD 1531189) in space group Pnma.", "Spins are parallel out to 3.79 Å, and opposed in all of the V–V pairs at 3.95 Å and in none at 5.34 Å. The spins form alternating (010) layers, 3.9 Å apart. The pairs that O bridges at over 140° are V–O–V at 3.79 Å (149°), all parallel; and V–O–V at 3.95 Å (145°), all opposed.", "This is the lowest state found from eight collinear starts. The list's distances and energies, per V, are from rougher runs with fewer k-points, on the structure relaxed from parallel spins. With the two compared states relaxed and with the full k-points, this state lies 15.6 meV per V below parallel spins. The list leaves out further states, from +19.4 up.", "The electrons with a U may settle in several states, and this is the lowest that a search found in this cell."]}}